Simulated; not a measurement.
{"formula": "Zn2(O2)F4", "space_group": "Cm", "property": "magnetic ground state among collinear orders", "method": {"name": "r²SCAN+rVV10", "program": "dft", "known_error": "On insulators without a U in our tests, it told rightly whether a magnet has a net moment or is an antiferromagnet in 124 of 135, missed measured ordered moments by 0.4 μB on average, and gave an order to 9 of 22 that really have none. Its competing phases and elements may have used any of our builds. Put on one zero, their energies agreed within 0.13 meV per atom in nine of ten, but about one magnetic run in fifty ended in another state."}, "notes": ["The moments are spins alone, and a site's is that within a sphere whose radius is about 0.4 of its atom's shortest bond.", "A label such as O1 counts that element's sites, in the structure's order.", "Where the moments lie on non-metals, the gap in r²SCAN+rVV10 can be far narrower than a hybrid functional's."], "caution": "Some of these results are doubtful; see the notes after them.", "structure": {"cell": {"a": 5.417, "b": 3.119, "c": 11.936, "beta": 90.59}, "sites": [["Zn", "2a", 0, 0, 0], ["Zn", "2a", 0.3263, 0, 0.6624], ["O", "2a", 0.015, 0, 0.2825], ["O", "2a", 0.9763, 0, 0.3813], ["F", "2a", 0.3315, 0, 0.9204], ["F", "2a", 0.6578, 0, 0.582], ["F", "2a", 0.6686, 0, 0.0804], ["F", "2a", 0.9948, 0, 0.742]], "relaxed_in": "r²SCAN+rVV10", "starting_structure": "a calculated one from the Alexandria database"}, "values": {"magnetic_order": "antiferromagnetic", "kind_of_order_is_decided_in_this_method": true, "net_moment_μB_per_formula_unit": 0.0, "site_moments_μB": {"O1": [0.57, -0.57], "O2": [0.56, -0.56]}, "list_of_orders": [{"order": "spins opposed in half of the O1–O2 pairs at 2.95 Å, 2/3 of the O1–O1 pairs at 3.13 Å, none of the O1–O2 pairs at 5.08 Å and all at 10.66 Å", "energy_meV_per_magnetic_atom": -9.8}, {"order": "the ground state's order (spins opposed in half of the O1–O2 pairs at 2.95 Å, 2/3 of the O1–O1 pairs at 3.13 Å, all of the O1–O2 pairs at 5.08 Å and none at 10.66 Å)", "energy_meV_per_magnetic_atom": -9.8}, {"order": "spins opposed in half of the O1–O2 pairs at 2.95 Å, 2/3 of the O1–O1 pairs at 3.13 Å, all of the O1–O2 pairs at 5.08 Å and all at 10.66 Å", "energy_meV_per_magnetic_atom": -9.8}, {"order": "parallel spins", "energy_meV_per_magnetic_atom": 0}]}, "ground_state": {"method": "r²SCAN+rVV10", "program": "dft", "energy_above_hull_meV_per_atom": 71}, "notes_on_the_results": {"notes": ["By their coarse meshes of k-points, the list's energies can be several meV off.", "Spins are parallel out to 1.20 Å, and opposed in 2/3 of the O1–O1 pairs at 3.12 Å and in 2/3 of the O2–O2 pairs at 3.12 Å. The spins form alternating (110) layers, 2.7 Å apart.", "This is the lowest state found from 15 collinear starts. The list's distances and energies, per O, are from rougher runs with fewer k-points, on the structure relaxed from parallel spins. With the two compared states relaxed and with the full k-points, this state lies 15.0 meV per O below parallel spins. The list leaves out further states, from 0.0 up.", "In its magnetic order, a distortion strains the crystal by up to 0.4% and shifts atoms by up to 0.09 Å, which is averaged out in the structure that is given."]}}